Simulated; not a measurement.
{"material": "amorphous ZrO₂", "defect": "Cu in place of Zr", "method": "These results are calculated by density functional theory, in the hybrid HSE06 unless a key names another functional. The film is modelled by 6 periodic cells, with no surface, which were chosen from 12 for a low energy and a wide gap. First the learned potential PET-MAD-S 1.6 quenched them from the melt at about 70 K/ps, with springs to keep hot anions from pairing. r²SCAN then aged each by keeping whichever of over 100 local disturbances lowered it, and r²SCAN+rVV10 relaxed it to zero stress. Plain r²SCAN then relaxed its atoms once more. Each site is a random Zr atom of a cell. The film only relaxes about the defect, and isn't melted or annealed with it, so an impurity that was there during growth may be bonded otherwise. Our plane-wave PAW DFT code relaxed each charge at fixed volume and spin, first in r²SCAN (500 eV) from distorted starts and from the neighbouring charges' structures, and then in HSE06 (450 eV) from the best of those, at Γ. Spin–orbit coupling and zero-point motion are left out. Charged cells have Kumagai and Oba's correction, and vertical levels that of Gake et al., both in our own code, with the film's dielectric constants from perturbation theory in r²SCAN, at Γ in one to three of its cells.", "known_error": "In our tests, mostly on vacancies, H and main-group guests in oxides and nitrides, a site's thermodynamic level in HSE06 moved by 0.05 eV in VASP at the same structures (root mean square), by 0.2 in a cell four times as large, and by 0.2 with 60% more starts, which moved a mean of six sites by 0.1. Most hardly moved, and a few by 1 eV or more. Those starts moved HSE06's vertical levels by 0.4 eV, and formation energies in both HSE06 and r²SCAN by 0.2, apart from two sites in Si₃N₄. Where we compared them, HSE06's gaps of such cells lay from about 1.5 eV under measured ones (SiO₂ and AlN) to about 1 over (Nb₂O₅), so whether a level near an edge is in a real film's gap isn't settled.", "check_against_measurements": "In HSE06, eleven vertical levels in amorphous oxides were 0.9 eV from measured absorption, photoemission and detrapping energies (root mean square), which misses our bar of 0.6, though an absorption also has the attraction that these leave out. The error in a change was 1.2 eV, against 2.1 for predicting none. HSE06's thermodynamic levels in two silicate glasses failed against redox potentials in melts: under 80% of pairs were in order, and changes were worse than predicting none. A melt compensates each charge and these cells don't, and the errors follow the defect's charge, by about 1 eV for each unit.", "definitions": "A level is the Fermi level at which two relaxed charges are equal in energy, whatever barrier lies between them. A vertical level keeps the atoms of its first charge, and has no attraction between electron and hole. Each method's edges are its own highest filled and lowest empty levels of the same cell with nothing added. They can be tail states, and they and the film's own traps can lie on the miscoordinated atoms that a fast quench leaves. U is the level at which a charge gains an electron less that at which it loses one. It is given only at sites where every carrier is on or beside the defect, and the spin on the Cu changes in both steps with no bond between anions made or broken, so its mean needn't be the difference of the mean levels. A carrier counts as spread if under about half of it lies in a sphere of 15 atoms' volume. So small a cell can't hold a shallow, hydrogen-like state. A state with no unpaired electron is spin-restricted. Each method has its own state of each charge, which is the lowest that it found, except that one with a spread carrier has to be 0.7 eV lower to count, and one with a carrier trapped elsewhere 0.5 eV. Charges that weren't tried can be lower, as the film itself can trap further carriers. A bond is any contact within 0.45 Å of the covalent radii's sum that no third atom bridges at over 80°. Formation energies have the Fermi level at the method's own valence edge, and exchange atoms with fcc Cu and ω-Zr. They leave out what the glass itself gained, where undoing the defect shows a gain. If the Cu held all the change, its formal valence would be the charge plus 4. An atom's spin or share is that in its Voronoi cell.", "charges_tried": ["0", "−1", "−2", "−3"], "site": "4 of 6", "place_angstrom": [3.0, 2.78, 4.47], "bonds_of_the_Zr_that_was_there_in_r2scan": "O at 2.03, O at 2.03, O at 2.08, O at 2.11, O at 2.23, O at 2.23 Å", "the_host_cells_atoms_by_number_of_bonds_in_r2scan": {"O": {"2": 1, "3": 39, "4": 31, "5": 1}, "Zr": {"5": 1, "6": 10, "7": 18, "8": 6, "9": 1}}, "structure_before_relaxing_made_from_the_r2scan_host": {"lattice_angstrom": [[11.041, -0.107, 0.122], [-0.105, 10.782, 0.028], [0.122, 0.026, 10.953]], "positions_angstrom": {"O1": [5.51, 8.08, 8.32], "O2": [8.86, 9.59, 6.84], "O3": [7.61, 2.28, 3.08], "O4": [1.16, 2.98, 8.62], "O5": [11.15, 0.5, 3.02], "O6": [10.38, 8.75, 3.16], "O7": [1.52, 3.02, 2.98], "O8": [6.47, 6.99, 5.69], "O9": [3.62, 4.67, 4.07], "O10": [1.68, 5.75, 6.64], "O11": [10.13, 2.62, 3.97], "O12": [0.01, 10.02, 5.31], "O13": [8.97, 2.96, 6.81], "O14": [3.44, 6.19, 1.74], "O15": [5.95, 10.81, 1.0], "O16": [10.96, 1.45, 0.61], "O17": [1.36, 7.7, 2.43], "O18": [6.65, 10.37, 7.87], "O19": [3.98, 9.47, 10.57], "O20": [6.3, 4.5, 7.44], "O21": [0.98, 7.93, 10.6], "O22": [0.72, 5.46, 1.34], "O23": [4.55, 5.43, 10.55], "O24": [4.47, 9.23, 6.11], "O25": [5.47, 8.26, 1.84], "O26": [9.02, 11.32, 9.09], "O27": [6.74, 1.75, 6.03], "O28": [7.2, 5.17, 1.77], "O29": [3.93, 6.95, 5.13], "O30": [5.68, 6.32, 3.46], "O31": [2.52, 0.99, 10.52], "O32": [7.64, -1.32, 10.39], "O33": [5.76, 2.84, 0.75], "O34": [9.82, 8.29, 8.94], "O35": [1.56, 7.88, 5.03], "O36": [2.75, 9.08, 8.3], "O37": [1.91, 10.08, 1.52], "O38": [4.08, 3.5, 6.29], "O39": [7.22, 4.72, 9.86], "O40": [0.88, 5.55, 4.19], "O41": [8.94, 8.22, 0.98], "O42": [7.56, 8.13, 3.37], "O43": [6.88, 9.59, 5.28], "O44": [6.84, 4.45, 4.73], "O45": [9.06, 0.79, 5.12], "O46": [0.67, 7.89, 7.31], "O47": [8.34, 10.53, 2.71], "O48": [5.5, -0.41, 3.36], "O49": [9.83, 6.15, 10.54], "O50": [5.21, 0.97, 9.47], "O51": [3.99, 3.34, 8.91], "O52": [4.86, 1.91, 4.15], "O53": [9.47, 3.35, 9.7], "O54": [9.57, 6.08, 2.7], "O55": [1.84, 5.56, 9.3], "O56": [7.26, 2.23, 8.6], "O57": [9.19, 7.46, 5.36], "O58": [6.47, 7.07, 10.67], "O59": [8.13, 1.59, 0.54], "O60": [2.18, 0.72, 4.27], "O61": [10.13, 5.5, 7.65], "O62": [3.83, 1.21, 1.72], "O63": [4.37, 0.84, 7.04], "O64": [9.39, 4.86, 4.84], "O65": [3.43, 8.74, 3.34], "O66": [2.5, 3.34, 0.59], "O67": [1.54, 2.87, 5.88], "O68": [10.7, 0.94, 7.19], "O69": [9.55, 3.51, 1.63], "O70": [7.68, 6.7, 8.24], "O71": [0.52, 10.59, 9.18], "O72": [4.08, 5.98, 7.49], "Zr73": [10.72, 9.62, 7.65], "Zr74": [2.8, 7.58, 6.77], "Zr75": [7.3, 9.25, 1.59], "Zr76": [8.45, 4.33, 8.25], "Zr77": [0.15, 6.69, 9.0], "Zr78": [5.44, 2.51, 7.7], "Zr79": [7.26, 0.61, 10.04], "Zr80": [8.38, 7.53, 10.12], "Zr81": [1.66, 1.44, 1.62], "Zr82": [7.89, 3.7, 0.48], "Zr83": [10.78, 4.38, 3.03], "Zr84": [10.85, 1.71, 9.5], "Zr85": [5.32, 11.05, 5.41], "Zr86": [4.04, 9.83, 1.67], "Zr87": [5.87, 1.57, 2.38], "Zr88": [5.1, 5.24, 5.52], "Zr89": [5.41, 8.26, 4.19], "Zr90": [10.85, 6.29, 5.84], "Zr91": [1.23, 9.45, 3.61], "Zr92": [1.96, 9.71, 10.28], "Zr93": [7.88, 6.15, 3.91], "Zr94": [2.4, 4.1, 7.58], "Zr95": [9.0, 9.47, 4.52], "Zr96": [2.4, 5.25, 0.23], "Zr97": [5.48, 6.19, 1.32], "Zr98": [2.59, 6.54, 3.58], "Zr99": [8.26, 3.01, 4.91], "Zr100": [0.26, 1.38, 5.06], "Zr101": [9.49, 1.45, 2.2], "Zr102": [7.15, 8.35, 7.05], "Zr103": [4.1, 2.28, 10.67], "Zr104": [10.69, 7.28, 1.55], "Zr105": [8.44, 0.9, 7.16], "Zr106": [4.62, 9.93, 8.41], "Zr107": [5.67, 6.0, 8.92], "Cu108": [3.0, 2.78, 4.47]}}, "gap_in_hse06_ev": 4.98, "gap_in_r2scan_ev": 3.82, "levels": [{"charges": "0/−1", "above_valence_edge_in_hse06_ev": 0.88, "below_conduction_edge_in_hse06_ev": 4.1, "above_valence_edge_in_r2scan_ev": 0.33, "notes_on_hse06": ["Here the spin changes on the atoms beside the Cu, and hardly on the Cu itself."]}, {"charges": "−1/−2", "above_valence_edge_in_hse06_ev": 1.21, "below_conduction_edge_in_hse06_ev": 3.77, "above_valence_edge_in_r2scan_ev": 0.99}, {"charges": "−2/−3", "above_valence_edge_in_hse06_ev": 3.34, "below_conduction_edge_in_hse06_ev": 1.64, "above_valence_edge_in_r2scan_ev": 2.53}], "vertical_levels": [{"from_charge": "0", "to_charge": "−1", "above_valence_edge_in_hse06_ev": 2.05, "below_conduction_edge_in_hse06_ev": 2.93}, {"from_charge": "−1", "to_charge": "−2", "above_valence_edge_in_hse06_ev": 2.4, "below_conduction_edge_in_hse06_ev": 2.58}, {"from_charge": "−2", "to_charge": "−1", "above_valence_edge_in_hse06_ev": 0.23, "below_conduction_edge_in_hse06_ev": 4.75}, {"from_charge": "−2", "to_charge": "−3", "above_valence_edge_in_hse06_ev": 4.73, "below_conduction_edge_in_hse06_ev": 0.25}, {"from_charge": "−3", "to_charge": "−2", "above_valence_edge_in_hse06_ev": 1.97, "below_conduction_edge_in_hse06_ev": 3.0}], "u_by_charge_in_hse06_ev": {"−2": 2.13}, "states_in_hse06": [{"charge": "0", "unpaired_electrons": 3, "carriers": "on or beside the defect", "lowest_of_the_charges_tried_at_fermi_levels": "below 0.88 eV", "formation_energy_in_r2scan_ev": 10.69, "bonds_of_the_added_Cu": "O at 1.86, O at 1.89, O at 1.96, O at 1.98, O at 2.11 Å", "atoms_with_most_spin": [{"atom": "Cu108", "spin": 1.0}, {"atom": "O7", "spin": 0.94, "from_the_added_atom_angstrom": 2.1, "bonds": "Cu at 2.11, Zr at 2.20, Zr at 2.66 Å"}, {"atom": "O9", "spin": 0.35, "from_the_added_atom_angstrom": 1.9, "bonds": "Cu at 1.86, Zr at 2.15, Zr at 2.15 Å"}, {"atom": "O67", "spin": 0.21, "from_the_added_atom_angstrom": 1.9, "bonds": "Cu at 1.89, Zr at 2.12, Zr at 2.22 Å"}], "other_minima": [{"uncorrected_energy_over_this_in_hse06_ev": 0.19, "unpaired_electrons": 1}, {"uncorrected_energy_over_this_in_hse06_ev": 0.38, "unpaired_electrons": 3}], "unpaired_electrons_tried_in_either_method": [1, 3], "starts": {"HSE06": 6, "r²SCAN": 23}, "largest_force_ev_per_angstrom": 0.026, "relaxed_positions_of_atoms_that_moved_over_0.15_angstrom": {"O1": [5.77, 8.03, 8.2], "O2": [8.87, 9.79, 6.73], "O5": [11.33, 0.61, 3.07], "O7": [1.67, 2.94, 3.01], "O8": [6.57, 6.86, 5.68], "O18": [6.79, 10.38, 7.99], "O19": [3.96, 9.31, 10.72], "O34": [9.43, 8.29, 8.61], "O36": [2.91, 8.99, 8.34], "O39": [7.12, 4.6, 9.92], "O43": [6.98, 9.31, 5.4], "O44": [6.75, 4.37, 4.64], "O48": [5.58, -0.3, 3.52], "O52": [4.53, 2.01, 4.06], "O57": [9.26, 7.56, 5.61], "O60": [2.18, 0.52, 4.7], "O63": [4.38, 0.78, 6.9], "O64": [9.27, 4.91, 4.74], "O65": [3.39, 9.22, 3.59], "O70": [7.71, 6.42, 8.33], "Zr78": [5.48, 2.43, 7.53], "Zr81": [1.7, 1.37, 1.46], "Zr83": [10.64, 4.49, 3.0], "Zr85": [4.0, 10.95, 4.99], "Zr87": [5.79, 1.58, 2.53], "Zr89": [5.54, 8.29, 4.33], "Zr93": [7.76, 6.05, 3.76], "Zr102": [7.55, 8.18, 7.05], "Zr106": [4.81, 9.88, 8.12], "Cu108": [2.97, 3.03, 4.66]}}, {"charge": "−1", "unpaired_electrons": 2, "carriers": "on or beside the defect", "lowest_of_the_charges_tried_at_fermi_levels": "above 0.88 eV and below 1.21 eV", "formation_energy_in_r2scan_ev": 11.02, "correction_included_in_hse06_ev": 0.16, "bonds_of_the_added_Cu": "O at 1.84, O at 1.89, O at 1.96, O at 2.02, O at 2.08 Å", "atoms_with_most_spin": [{"atom": "Cu108", "spin": 1.01}, {"atom": "O9", "spin": 0.3, "from_the_added_atom_angstrom": 1.8, "bonds": "Cu at 1.84, Zr at 2.12, Zr at 2.14 Å"}, {"atom": "O67", "spin": 0.26, "from_the_added_atom_angstrom": 1.9, "bonds": "Cu at 1.89, Zr at 2.14, Zr at 2.20 Å"}, {"atom": "O7", "spin": 0.17, "from_the_added_atom_angstrom": 2.0, "bonds": "Cu at 1.96, Zr at 2.07, Zr at 2.59, Zr at 2.66 Å"}], "unpaired_electrons_tried_in_either_method": [0, 2], "starts": {"HSE06": 3, "r²SCAN": 19}, "largest_force_ev_per_angstrom": 0.022, "relaxed_positions_of_atoms_that_moved_over_0.15_angstrom": {"O1": [5.79, 8.03, 8.18], "O2": [8.88, 9.79, 6.73], "O7": [1.6, 2.83, 3.16], "O8": [6.59, 6.84, 5.67], "O18": [6.81, 10.4, 7.98], "O19": [3.9, 9.21, 10.8], "O27": [6.79, 1.89, 6.01], "O34": [9.46, 8.3, 8.6], "O36": [2.95, 9.01, 8.37], "O43": [6.98, 9.3, 5.39], "O44": [6.76, 4.37, 4.62], "O46": [0.71, 7.99, 7.44], "O48": [5.55, -0.31, 3.52], "O50": [5.18, 0.8, 9.4], "O52": [4.53, 2.0, 4.05], "O57": [9.26, 7.55, 5.61], "O60": [2.18, 0.44, 4.62], "O63": [4.38, 0.8, 6.88], "O65": [3.4, 9.1, 3.57], "O70": [7.73, 6.43, 8.32], "Zr78": [5.48, 2.46, 7.52], "Zr85": [3.99, 10.97, 4.98], "Zr87": [5.77, 1.57, 2.52], "Zr89": [5.55, 8.28, 4.32], "Zr93": [7.78, 6.04, 3.75], "Zr102": [7.58, 8.17, 7.03], "Zr103": [4.15, 2.16, 10.58], "Zr106": [4.83, 9.89, 8.06], "Cu108": [2.91, 3.08, 4.59]}}, {"charge": "−2", "unpaired_electrons": 1, "carriers": "on or beside the defect", "lowest_of_the_charges_tried_at_fermi_levels": "above 1.21 eV and below 3.34 eV", "formation_energy_in_r2scan_ev": 12.01, "correction_included_in_hse06_ev": 0.44, "bonds_of_the_added_Cu": "O at 1.86, O at 1.91, O at 2.03, O at 2.15, O at 2.41 Å", "atoms_with_most_spin": [{"atom": "Cu108", "spin": 0.74}], "unpaired_electrons_tried_in_either_method": [1], "starts": {"HSE06": 2, "r²SCAN": 15}, "largest_force_ev_per_angstrom": 0.021, "relaxed_positions_of_atoms_that_moved_over_0.15_angstrom": {"O1": [5.64, 8.06, 8.18], "O9": [3.71, 4.84, 3.94], "O18": [6.77, 10.33, 7.94], "O19": [3.86, 9.14, 10.82], "O24": [4.27, 9.3, 6.07], "O28": [6.99, 4.99, 1.61], "O33": [5.83, 2.58, 0.59], "O34": [9.68, 8.28, 8.78], "O36": [2.88, 9.03, 8.37], "O38": [4.02, 3.65, 6.22], "O43": [6.95, 9.39, 5.37], "O48": [5.41, -0.33, 3.53], "O50": [5.12, 0.63, 9.52], "O51": [4.0, 3.2, 8.81], "O52": [4.65, 2.07, 4.03], "O56": [7.1, 2.17, 8.61], "O60": [2.23, 0.38, 4.5], "Zr78": [5.5, 2.6, 7.43], "Zr85": [4.02, 11.19, 5.04], "Zr89": [5.5, 8.33, 4.29], "Zr93": [7.97, 6.22, 4.1], "Zr102": [7.38, 8.28, 7.05], "Zr103": [4.15, 2.14, 10.55], "Zr106": [4.73, 9.94, 8.08], "Cu108": [2.7, 3.39, 4.54]}}, {"charge": "−3", "unpaired_electrons": 0, "carriers": "on or beside the defect", "lowest_of_the_charges_tried_at_fermi_levels": "above 3.34 eV", "formation_energy_in_r2scan_ev": 14.54, "correction_included_in_hse06_ev": 0.86, "bonds_of_the_added_Cu": "O at 1.92, O at 1.97, O at 1.98 Å", "other_minima": [{"uncorrected_energy_over_this_in_hse06_ev": 0.07, "unpaired_electrons": 0}], "unpaired_electrons_tried_in_either_method": [0, 2], "starts": {"HSE06": 2, "r²SCAN": 16}, "largest_force_ev_per_angstrom": 0.013, "relaxed_positions_of_atoms_that_moved_over_0.15_angstrom": {"O1": [5.67, 8.07, 8.18], "O7": [1.28, 3.07, 2.7], "O9": [3.61, 4.89, 4.13], "O18": [6.78, 10.33, 7.94], "O19": [3.83, 9.07, 10.85], "O21": [0.8, 8.05, 10.59], "O24": [4.33, 9.37, 6.03], "O25": [5.54, 8.3, 1.96], "O28": [6.94, 4.94, 1.62], "O33": [5.82, 2.56, 0.56], "O34": [9.63, 8.28, 8.75], "O36": [2.92, 9.0, 8.36], "O43": [6.97, 9.4, 5.38], "O48": [5.4, -0.3, 3.54], "O50": [5.13, 0.59, 9.51], "O51": [4.0, 3.15, 8.81], "O52": [4.66, 2.13, 3.95], "O55": [1.81, 5.66, 9.41], "O57": [9.18, 7.46, 5.51], "O60": [2.24, 0.34, 4.56], "O62": [3.84, 1.09, 1.61], "O66": [2.62, 3.25, 0.49], "O70": [7.73, 6.56, 8.3], "Zr78": [5.51, 2.6, 7.46], "Zr82": [7.81, 3.58, 0.43], "Zr85": [4.03, 11.27, 5.05], "Zr89": [5.5, 8.36, 4.3], "Zr93": [7.94, 6.22, 4.12], "Zr94": [2.37, 3.88, 7.33], "Zr102": [7.42, 8.27, 7.06], "Zr103": [4.15, 2.11, 10.51], "Zr106": [4.75, 9.93, 8.04], "Cu108": [2.96, 3.1, 3.61]}}]}